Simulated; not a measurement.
{"fragment": "RuO", "formula": "RuO", "face": "RuAl(110)", "about": "Part of a network of reactions for the thermal atomic layer deposition of RuAl on itself. The slab was cut from the crystal at rev-vdW-DF2's lattice (a = 2.993 Å), and is 6.3 Å thick, with its lowest 50% of atoms held and Al and Ru outermost. In rev-vdW-DF2 its surface energy is 42% above that of the lowest face that was tried, (100), at chemical potentials midway between those of the film's equilibria with its two neighbouring solids. In rev-vdW-DF2's tests of this slab with Cl, CO and an adatom, a finer k-mesh than the energies' moved an energy of adsorption by up to 0.007 eV (0.4%), a wider cell (where the site was the same) by 0.01 eV (0.6%), and more held layers by 0.05 eV (2.7%), where the percentages are of those energies' mean size. The clean slab has no moment in rev-vdW-DF2, but r²SCAN+rVV10 has a magnetic state that is 1 meV an atom lower, which isn't used.", "method": "Plane-wave PAW DFT. rev-vdW-DF2 made the structures and vibrations, from starts that learned potentials proposed, and r²SCAN+rVV10, optB88-vdW and RPBE are single points on those structures. optB88-vdW is close kin to rev-vdW-DF2, so their agreement shows little, and RPBE has no dispersion, so it binds large fragments too weakly. A star marks what is adsorbed. Each fragment is alone in its cell on a clean face, where a film that grows is crowded and rough. Energies are electronic, with no zero-point energy unless they say so. The slab is Al32Ru32, with its lowest 32 atoms held, in a cell of 1.01 nm² by 22.5 Å, with a dipole correction. Its k-mesh is 2×2 shifted for structures and 3×3 for energies, which are extrapolated from a Gaussian smearing of 0.2 eV. Each energy had a search for lower electronic states. rev-vdW-DF2's also tested for a magnet, and the other methods have spin only where it found one. Free molecules and solids were relaxed in rev-vdW-DF2 too, in cells and meshes of their own, and each method has one cutoff for them and the slab. Atoms count as bonded within 1.22 times the sum of their covalent radii plus 0.1 Å, and hollows of different stacking aren't told apart. Wavenumbers are with the slab held still, so by the reduced mass the stretch of a bond to one of its atoms is too low, by up to about half where that atom is much the lighter.", "search": "The learned potential PET-MAD relaxed 40 starts, which were made by docking it at random sites. It then tried 16 changes to the lowest. Another learned potential relaxed 48 more starts. DFT relaxed 5 of the proposed structures.", "known_errors": ["Against 9 binding energies of H, O and small molecules on Ru, Rh and Ir, derived from measurements, the mean absolute error was 0.33 eV (29% of the mean size) in rev-vdW-DF2, 0.49 (43%) in r²SCAN+rVV10, 0.33 (29%) in optB88-vdW and 0.29 (25%) in RPBE. In rev-vdW-DF2, all of them were too strong. RPBE's error is mostly that of NH₃ and two alkanes, which it binds too weakly or not at all. In rev-vdW-DF2, 7 differences between them of over 0.2 eV (0.61 on average) were 25% off, and 100% had the right sign. So rev-vdW-DF2 missed our pass mark (0.2 eV and 25%, with differences under 50% off and 85% right in sign). Trends between faces are barely tested. No measured case had a halogen, a precursor or a large ligand, or was on Mo or a compound.", "In all 26 whole reactions that were checked against tabulated enthalpies (of metal halides, carbonyls and RuO₄), all four methods put the way from the gaseous precursor to the film too far uphill, by a mean 1.6 to 1.9 eV a molecule (47% to 57% of the mean size). Their spread doesn't show this error, and how it's shared among the steps is unknown.", "A random 75 early fragments were searched again, about three times as hard and from another seed. In rev-vdW-DF2 that found a state over 0.1 eV lower (3% of a mean formation energy) in 6 of them, by at most 0.8 eV. The larger ones among them had had about 50 to 65 starts on PET-MAD, where later ones have 112."], "first_starts_that_became_something_else_on_PET-MAD": {"Ru* + O*": 4}, "formation_energy_eV": {"reaction": "Ru(solid) + H2O(g) → RuO* + H2(g)", "rev-vdW-DF2": 1.3, "r²SCAN+rVV10": 1.44, "optB88-vdW": 1.18, "RPBE": 1.3, "range": "0.26 eV, 20% of their mean size (0.26 eV without RPBE)", "signs": "agree"}, "in_rev-vdW-DF2": {"bonded": "Ru to 2 Al and 2 Ru", "bonds_to_the_slab_Å": {"Ru1–Ru(s)": [2.38, 2.38], "Ru1–Al(s)": [2.67, 2.68]}, "own_bonds_Å": {"Ru1–O2": 1.7}, "bader_charge_e": -0.67, "bader_charges_e": {"Ru1": -0.01, "O2": -0.66}, "work_function_eV": {"clean": 4.91, "with_it": 5.63}, "d_band_centre_of_the_bonded_atoms_when_clean_eV": -0.83, "largest_move_of_a_slab_atom_Å": 0.13, "wavenumbers_cm-1": "49 96 145 176 191 894", "poses_and_their_eV_above_it_on_the_structures_mesh": [["Ru to 2 Al and 2 Ru", 0.0], ["Ru to 2 Al and 2 Ru; O to 1 Al and 1 Ru", 0.03], ["Ru to 2 Al and 2 Ru; O to 1 Al and 2 Ru", 0.32], ["Ru to 2 Al and 2 Ru; O to 1 Ru", 0.59]], "structure_Å": "Ru1 0.00 0.00 1.68; O2 -0.01 0.01 3.38; Al(s) -1.77 1.25 0.11; Al(s) 1.77 -1.25 0.11; Ru(s) 0.92 1.29 -0.09; Ru(s) -0.91 -1.29 -0.09"}, "doubts": ["Some of these results are doubtful; see the notes after them."], "notes_on_the_results": {"doubts": ["In DFT 1 of its 5 starts didn't stay whole, and the lowest of those became Ru* + O*, so this minimum may be a high and short-lived one, whose energy is no guide to how strongly the face binds it."]}, "run_times": ["a search for a fragment's poses with the learned potential PET-MAD (66 atoms): 166 s on 16 vCPUs (Intel Xeon).", "relaxations with a learned potential, and not DFT (66 atoms): 5 s on one shared H100.", "rev-vdW-DF2 relaxation of a slab, 6 runs (64 to 66 atoms): 22 to 243 s each on 16 vCPUs (AMD EPYC, Intel Xeon).", "rev-vdW-DF2 single point on a slab, with a search for lower electronic states, 4 runs (64 to 66 atoms): 40 to 566 s each on 16 vCPUs (AMD EPYC, Intel Xeon).", "r²SCAN+rVV10 single point on a slab, with a search for lower electronic states, 2 runs (64 to 66 atoms): 60 to 84 s each on 16 vCPUs (AMD EPYC).", "optB88-vdW single point on a slab, with a search for lower electronic states, 2 runs (64 to 66 atoms): 61 to 262 s each on 16 vCPUs (Intel Xeon).", "RPBE single point on a slab, with a search for lower electronic states, 2 runs (64 to 66 atoms): 22 to 64 s each on 16 vCPUs (Intel Xeon).", "rev-vdW-DF2 force constants of an adsorbate by finite differences in the DFT code (66 atoms): 302 s on 16 vCPUs (Intel Xeon)."]}